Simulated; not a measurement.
{"formula": "SrGa2O4", "space_group": "P2_1", "property": "point defect", "of": {"defect": "La on Sr's site", "site": ["Sr", "2a", 0.1964, 0, 0.0361]}, "method": {"name": "r²SCAN supercell at one k-point, searched from several starting structures in PBEsol, corrected for its size, and set against HSE06's band edges", "program": "VASP 6.6.1, with our DFT code for the band edges and the permittivity, and pydefect 0.10.1 for the correction"}, "notes": ["Charges from +1 to −1 were calculated, in a supercell of 56 atoms whose images lie 9.7 Å apart. There, at one mean-value k-point, away from Γ, VASP relaxed twelve defect structures with PBEsol, and then, with r²SCAN, the best at each charge that the defect held. A relaxation stops, often at its first step in the second functional, once it is predicted to gain under 4 meV more in the first or 8 meV in the second, and that gain is counted. One that runs out of steps may have up to 50 meV left. The size correction (after Kumagai and Oba) uses a static permittivity of 7.8 to 11.1 by axis. Of two sites it is on the one that is lowest at a charge of +1, by 0.14 eV in PBEsol. Its other charges were started only there, and on another site its levels may differ.", "The remaining notes are on the crystal's structure and ground state.", "The gap in r²SCAN is typically 20 to 30% too narrow, by our tests."], "caution": "Some of these results are doubtful; see the notes after them.", "structure": {"cell": {"a": 5.316, "b": 8.984, "c": 8.496, "beta": 93.77}, "sites": [["Sr", "2a", 0.1964, 0, 0.0361], ["Sr", "2a", 0.2459, 0.008, 0.49], ["Ga", "2a", 0.1927, 0.6756, 0.3242], ["Ga", "2a", 0.2239, 0.6726, 0.7159], ["Ga", "2a", 0.2694, 0.3449, 0.2024], ["Ga", "2a", 0.2942, 0.333, 0.8094], ["O", "2a", 0.0627, 0.7931, 0.852], ["O", "2a", 0.0894, 0.4841, 0.7298], ["O", "2a", 0.0961, 0.7361, 0.5201], ["O", "2a", 0.1165, 0.1568, 0.7898], ["O", "2a", 0.3419, 0.4925, 0.3469], ["O", "2a", 0.3694, 0.4075, 0.0103], ["O", "2a", 0.3944, 0.8293, 0.2699], ["O", "2a", 0.4293, 0.1685, 0.2643]], "relaxed_in": "r²SCAN", "starting_structure": "a guess, made by putting other elements into another crystal's structure, and relaxing or resizing it with learned potentials"}, "values": {"host_band_gap_eV": 4.81, "stable_charges": [1, 0, -1], "transition_levels": [{"charges": "+1/0", "above_valence_band_eV": 4.75, "below_conduction_band_eV": 0.06, "kind": "shallow donor"}, {"charges": "0/-1", "above_valence_band_eV": 4.8, "below_conduction_band_eV": 0.01}], "formation_energy_with_fermi_level_at_valence_band_top_eV": {"+1": -3.24, "0": 1.51, "-1": 6.31}, "formation_energy_with_fermi_level_in_mid_gap_eV": -0.83, "growth_for_these_energies": {"favours_the_defect": "most", "chemical_potentials_from_elements_at_0_K_eV": {"La": -4.74, "Sr": -3.33}, "in_equilibrium_with": ["solid GaO from our own calculations", "solid SrLaGa₃O₇ (structure by analogy)"]}}, "ground_state": {"method": "r²SCAN", "program": "our DFT code", "energy_above_hull_meV_per_atom": 7, "magnetic_order": "none"}, "notes_on_the_results": {"notes": ["Aligned by the mean electrostatic potential, HSE06's valence-band top lies 0.77 eV below r²SCAN's, and its conduction-band bottom 0.34 eV above r²SCAN's, whose gap is 3.70 eV with the supercell's settings. Unless it is said below, a deep level stays put while those edges move, so its depth changes by that edge's shift.", "The level (+1/0) is shallow: no deeper state of its electron was found by a search that began in PBEsol, and a hydrogen-like model with a calculated band mass of 0.38 free-electron masses binds it by roughly 0.058 eV.", "At a charge of +1, it has 7 O at 2.43 to 2.89 Å, where Sr had 6 O at 2.50 to 2.70 Å. At a charge of −1, it has 6 O at 2.36 to 2.72 Å, where Sr had 6 O at 2.50 to 2.70 Å, and one O atom has moved 1.4 Å off its site.", "Where La has a partly filled d or f shell, its levels are less sure, since r²SCAN misplaces such a shell. At a charge of −1 the extra electrons spread widely from each of the search's usual starting structures that settled in PBEsol, whose conduction band lies too low. So four distorted starting structures were relaxed again at a k-point where that band lies 1.01 eV higher. The lowest structure that kept those electrons localised was relaxed in r²SCAN at the usual k-point, and kept them there too.", "O₂ is taken as no richer than at 1000 K and 1 bar, and all else is at 0 K. With the Fermi level less than 3.24 eV above the valence-band top its energy is below zero, so it would form until it had pushed the Fermi level back.", "The level (0/−1) lies so near the conduction-band bottom that the charge −1 may not be stable. Only the nearest neighbours are listed, so longer bonds may be left out. HSE06 often makes so wide a gap too narrow, by a few tenths of an eV or, in the widest, by over 2 eV, so levels may lie further from one edge or both than is given, and one just inside the true gap may be missed. The edges' error also passes into the formation energies of charged states, and of those with a shallow or localised carrier.", "The remaining notes are on the crystal's structure and ground state.", "The crystal lies 7 meV per atom above another structure of this formula, one from the Materials Project in space group P2_1/c."], "on_the_method": {"known_error": "Twenty donors' levels were 0.15 eV from measured ones on average, but the seven deeper than 0.1 eV were 0.4 off and the worst 1.4; formation energies were 0.5 eV off for Schottky and Frenkel pairs, nearly all in halides, and a like calculation of neutral oxygen vacancies was 0.8 eV off."}}, "run_times": {"this_property": ["Our DFT code, r²SCAN single point (28 atoms, 24 k-points): 35 s on 4 vCPUs (Intel Xeon).", "Our DFT code, HSE06 single point (28 atoms, 16 k-points): 3.2 min on 16 vCPUs (Intel Xeon).", "Our DFT code, r²SCAN single point with band energies (28 atoms, 54 k-points, bands at 4 k-points): 11 s on 16 vCPUs (AMD EPYC).", "Our DFT code, r²SCAN DFPT Γ-point phonons, permittivity and Born charges with their ground state (28 atoms, 24 k-points, further k-points of its own for the field's response): 6.7 min on 16 vCPUs (Intel Xeon).", "pydefect, finite-size charge corrections, 12 runs: 2 to 3 s each on 4 vCPUs, summing to 26 s.", "Its runs, timed or not, include those on the perfect crystal, and any on an element, but not those behind its hull of competing phases."]}}